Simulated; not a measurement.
{"formula": "Na3RuO4", "space_group": "C2/m", "property": "phonon spectrum", "method": {"name": "harmonic phonons by finite displacements in r²SCAN", "program": "The DFT code for the forces and phonopy 4.13 for the interpolation, with our own scripts for the force constants and sums", "known_error": "In our tests of r²SCAN on magnetic insulators, mostly with a U, the highest optical frequency at Γ, without any longitudinal shift, was typically 1% from the measured one and at worst 35% (17 crystals), and the entropy, which lacks the spins' part, up to 22% too low (4)."}, "notes": ["The force constants are from frozen waves at 6 distinct wavevectors, on a superlattice that is at least 11 Å across.", "The LO–TO splitting is from Born charges and ε∞ found by perturbation theory with PBEsol+U, on the crystal as relaxed in PBEsol+U, with a U of 3.5 eV on Ru, so the longitudinal modes and the highest frequency are less sure than the rest.", "The sums over the modes are given whether or not the crystal survives to each temperature, and leave out anharmonicity, thermal expansion and the spins' part.", "An instability between the calculated wavevectors could be missed, as could a weak one to a uniform strain.", "The Debye temperature is that of a Debye spectrum with the same mean frequency, and can lie far from the usual one, which rests on the sound waves.", "The dispersion's lines are in the reciprocal axes of the conventional cell, and run from Γ up to the wave that doubles the primitive cell. A point with * is interpolated, which is least sure for the lowest branches, and can make a real mode imaginary. At ζ = 0 the longitudinal modes have their shift for that direction. Only the lowest and the highest modes are listed, and … stands for the rest.", "Wavevectors q are in the reciprocal axes of the conventional cell. After ≡ comes the shortest equivalent one.", "The remaining notes are on the crystal's structure and ground state.", "r²SCAN can choose the wrong magnetic order, or give one to a crystal that really has none."], "caution": "The crystal's structure or ground state is in some doubt; see the notes after the results.", "values": {"has_imaginary_modes": false, "highest_frequency_cm-1": 716, "optical_frequencies_at_gamma_cm-1": [52, 115, 116, 119, 120, 123, 127, 133, 137, 139, 151, 155, 158, 167, 167, 176, 182, 185, 186, 187, 198, 199, 200, 205, 213, 214, 218, 222, 227, 231, 234, 235, 236, 243, 252, 252, 256, 258, 258, 270, 277, 279, 287, 296, 302, 303, 307, 316, 318, 319, 324, 327, 328, 345, 346, 368, 370, 386, 393, 393, 395, 400, 404, 407, 414, 414, 418, 428, 433, 433, 435, 435, 443, 450, 458, 460, 461, 478, 481, 495, 516, 535, 541, 589, 609, 615, 617, 635, 657, 657, 662, 675, 715], "frequencies_at_zone_boundary_cm-1": {"q = (1, 0, 0) ≡ (0, 1, 0)": [45, 67, 80, 91, 100, 107, 109, 117, 119, 124, 136, 138, 153, 155, 156, 157, 162, 166, 174, 180, 181, 188, 191, 194, 196, 201, 206, 207, 211, 219, 224, 227, 233, 235, 236, 238, 239, 251, 251, 256, 257, 264, 265, 268, 273, 292, 299, 307, 307, 310, 322, 324, 324, 330, 332, 342, 344, 347, 355, 365, 379, 386, 391, 398, 404, 405, 406, 408, 419, 424, 428, 429, 431, 435, 440, 441, 456, 456, 463, 464, 473, 491, 505, 522, 539, 577, 589, 612, 618, 622, 636, 669, 673, 684, 699, 708], "q = (1/2, 1/2, 1/2)": [45, 91, 107, 114, 117, 120, 124, 127, 132, 133, 134, 136, 140, 144, 151, 153, 161, 162, 169, 172, 176, 176, 185, 189, 196, 200, 200, 203, 210, 212, 219, 219, 232, 234, 234, 236, 238, 242, 248, 255, 258, 259, 273, 275, 283, 285, 301, 307, 308, 309, 314, 317, 328, 333, 336, 340, 342, 349, 362, 372, 382, 384, 395, 401, 404, 405, 407, 410, 414, 417, 425, 425, 435, 436, 439, 441, 446, 448, 466, 467, 468, 480, 500, 527, 554, 557, 597, 609, 617, 632, 653, 656, 672, 685, 688, 708], "q = (1/2, 1/2, 0)": [48, 58, 67, 79, 91, 97, 116, 124, 132, 132, 135, 136, 139, 147, 149, 162, 165, 169, 175, 176, 183, 193, 194, 194, 198, 202, 204, 208, 214, 214, 218, 224, 229, 236, 240, 241, 241, 245, 256, 257, 265, 265, 269, 274, 276, 285, 292, 301, 309, 316, 316, 325, 326, 328, 333, 336, 343, 344, 360, 368, 381, 392, 395, 401, 403, 404, 405, 416, 417, 426, 426, 430, 435, 439, 442, 442, 447, 455, 460, 462, 487, 491, 496, 517, 542, 569, 595, 609, 621, 623, 643, 649, 673, 676, 703, 710], "q = (0, 0, 1/2)": [54, 75, 77, 108, 116, 120, 123, 130, 133, 135, 135, 143, 144, 146, 149, 157, 161, 165, 169, 178, 189, 191, 193, 194, 197, 200, 202, 206, 214, 214, 214, 220, 227, 229, 229, 239, 239, 245, 248, 254, 258, 262, 263, 267, 282, 283, 287, 306, 308, 310, 312, 316, 326, 337, 338, 340, 343, 356, 361, 370, 380, 386, 387, 394, 404, 406, 407, 412, 418, 421, 427, 428, 428, 440, 440, 440, 440, 449, 461, 465, 479, 485, 500, 526, 539, 571, 587, 611, 615, 632, 638, 653, 667, 676, 709, 715], "q = (1, 0, 1/2)": [57, 99, 113, 115, 116, 117, 117, 123, 131, 132, 135, 136, 137, 144, 145, 146, 157, 162, 166, 170, 179, 180, 180, 192, 194, 196, 198, 206, 208, 214, 216, 218, 220, 229, 235, 236, 244, 254, 255, 256, 259, 259, 266, 270, 283, 294, 302, 303, 304, 307, 318, 321, 324, 326, 332, 339, 345, 361, 365, 369, 387, 389, 393, 399, 401, 410, 411, 413, 414, 415, 421, 422, 431, 440, 442, 446, 448, 452, 452, 468, 474, 476, 499, 543, 546, 559, 600, 604, 628, 635, 655, 665, 666, 674, 676, 704]}, "dispersion_cm-1": {"(ζ, 0, 0)": {"ζ = 0": [0, 0, 0, 57, 115, 116, 120, 123, 127, 129, 133, 137, 142, 153, 155, 158, 167, "…", 657, 657, 662, 696, 715], "ζ = 1/2*": [45, 56, 60, 83, 99, 102, 107, 122, 129, 129, 133, 135, 145, 151, 152, "…", 653, 668, 686, 697, 710], "ζ = 1": [45, 67, 80, 91, 100, 107, 109, 117, 119, 124, 136, 138, 153, 155, 156, "…", 669, 673, 684, 699, 708]}, "(0, ζ, 0)": {"ζ = 0": [0, 0, 0, 52, 115, 116, 119, 123, 127, 129, 137, 139, 148, 151, 156, 158, 167, "…", 657, 657, 675, 690, 715], "ζ = 1/2*": [40, 46, 50, 73, 105, 111, 112, 123, 123, 131, 139, 140, 147, 152, 156, "…", 664, 672, 674, 693, 714], "ζ = 1": [45, 67, 80, 91, 100, 107, 109, 117, 119, 124, 136, 138, 153, 155, 156, "…", 669, 673, 684, 699, 708]}, "(0, 0, ζ)": {"ζ = 0": [0, 0, 0, 62, 115, 116, 120, 123, 127, 131, 133, 137, 139, 153, 155, 158, 167, "…", 657, 662, 674, 703, 715], "ζ = 1/4*": [36, 45, 65, 87, 114, 119, 124, 124, 130, 133, 138, 139, 141, 146, 150, "…", 655, 669, 675, 706, 716], "ζ = 1/2": [54, 75, 77, 108, 116, 120, 123, 130, 133, 135, 135, 143, 144, 146, 149, "…", 653, 667, 676, 709, 715]}}, "density_of_states": {"bin_width_cm-1": 40, "percent_of_modes": [0, 2, 4, 10, 10, 10, 9, 7, 7, 6, 11, 7, 2, 2, 2, 3, 4, 2]}, "mean_frequency_cm-1": 325, "mean_frequency_by_element_cm-1": {"Na": 218, "Ru": 254, "O": 424}, "debye_temperature_of_the_mean_frequency_K": 624, "widest_gap_cm-1": 11, "branch_groups": [{"branches": 83, "range_cm-1": [0, 505], "kinetic_energy_percent": {"O": 44, "Na": 43, "Ru": 13}}, {"branches": 3, "range_cm-1": [516, 577], "kinetic_energy_percent": {"O": 88}}, {"branches": 10, "range_cm-1": [587, 716], "kinetic_energy_percent": {"O": 87, "Ru": 12}}], "zero_point_energy_meV_per_atom": 60.5, "vibrational_free_energy_meV_per_atom": {"50 K": 60, "100 K": 59, "200 K": 50, "298 K": 33, "600 K": -56, "1000 K": -231}, "vibrational_entropy_J_per_K_mol_atoms": {"50 K": 1.0, "100 K": 4.5, "200 K": 12.9, "298 K": 20.1, "600 K": 35.5, "1000 K": 47.8}, "isochoric_heat_capacity_J_per_K_mol_atoms": {"50 K": 2.5, "100 K": 8.1, "200 K": 16.2, "298 K": 20.0, "600 K": 23.5, "1000 K": 24.4}, "isochoric_specific_heat_at_298_K_J_per_g_K": 0.682, "mean_on_site_force_constant_N_per_m": {"Na": 74, "Ru": 561, "O": 189}, "rms_displacement_along_one_axis_at_298_K_Å": {"Na": 0.116, "Ru": 0.063, "O": 0.081}, "rms_displacement_along_one_axis_at_0_K_Å": {"Na": 0.064, "Ru": 0.032, "O": 0.055}, "rms_displacement_by_axis_at_298_K_Å": {"Na": {"a": 0.126, "b": 0.106, "c": 0.125}, "Ru": {"a": 0.062, "b": 0.062, "c": 0.067}, "O": {"a": 0.083, "b": 0.08, "c": 0.083}}}, "structure": {"cell": {"a": 10.983, "b": 12.753, "c": 5.664, "beta": 109.78}, "sites": [["Na", "2a", 0, 0, 0], ["Na", "2b", 0, 0.5, 0], ["Na", "4f", 0.25, 0.25, 0.5], ["Na", "4g", 0, 0.242, 0], ["Na", "4h", 0, 0.1242, 0.5], ["Na", "8j", 0.2454, 0.3748, 0.0179], ["Ru", "4h", 0, 0.3724, 0.5], ["Ru", "4i", 0.245, 0, 0.4754], ["O", "4i", 0.155, 0, 0.7027], ["O", "4i", 0.3876, 0, 0.2995], ["O", "8j", 0.1021, 0.2728, 0.7234], ["O", "8j", 0.1216, 0.3887, 0.3117], ["O", "8j", 0.1456, 0.1075, 0.2689]], "relaxed_in": "r²SCAN", "starting_structure": "a calculated one from the Materials Project"}, "ground_state": {"method": "r²SCAN", "program": "dft", "energy_above_hull_meV_per_atom": 0, "magnetic_order": "antiferromagnetic"}, "notes_on_the_results": {"notes": ["The optical frequencies at Γ are without the shift of the longitudinal modes, which takes none above the highest.", "The zone's boundary is listed only where a wave doubles the cell. The softest mode there has 93% of its kinetic energy on Na. Na moves furthest.", "The forces are those of its calculated antiferromagnetic order at 0 K.", "The remaining notes are on the crystal's structure and ground state.", "Without a U, the gap in r²SCAN of a compound with moments on an open d shell can be several times too narrow.", "The ground state leaves out spin–orbit coupling, which is strong on Ru, and can change or remove the moments, and with them the order and any gap."]}, "run_times": {"this_property": ["r²SCAN single point, 244 runs (spin-polarised): from 72 s (64 atoms, 48 k-points) to 9.6 min (128 atoms, 24 k-points) on 16 vCPUs, summing to 15 h.", "PBEsol+U single point, 2 runs (64 atoms, spin-polarised): 16 s (16 k-points) and 36 s (63 k-points) on 16 vCPUs (AMD EPYC).", "PBEsol+U relaxation (64 atoms, 16 k-points, spin-polarised, 6 steps): 27 s on 16 vCPUs (AMD EPYC).", "PBEsol+U single point with band energies, 3 runs (64 atoms, 63 k-points, spin-polarised): from 46 s (bands at 11 k-points) to 2.0 min (bands at 54 k-points) on 16 vCPUs (AMD EPYC), summing to 4.4 min.", "PBEsol+U DFPT permittivity and Born charges with their ground state (64 atoms, 32 k-points, further k-points of its own for the field's response, spin-polarised): 5.7 min on 16 vCPUs (AMD EPYC).", "phonopy, phonon spectrum and thermal properties from given force constants (32 atoms): 11 s on 4 vCPUs (AMD EPYC).", "phonopy, phonon density of states from given force constants (32 atoms): 4 s on 4 vCPUs (AMD EPYC).", "phonopy, phonon dispersion from given force constants (32 atoms): 2 s on 4 vCPUs (AMD EPYC).", "Together these used 237 vCPU-hours."]}}